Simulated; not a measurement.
{"formula": "Ca3Fe2Cu2As4", "space_group": "P2/c", "property": "magnetic moments under pressure", "method": {"name": "r²SCAN, from cells of slightly less and more volume with the shape and atoms relaxed, at 0 K", "program": "dft", "known_error": "In our tests of r²SCAN on three strongly magnetic metals, the net moment's fall with pressure was within 12% of the measured one in two of them, but three times too small in YFe₂, and in 29 crystals whose d ln m/d ln V was 1 or more, another meta-GGA found no magnetic order in half, and typically differed by a factor of two in the rest."}, "notes": ["The remaining notes are on the crystal's structure and ground state.", "r²SCAN puts the magnetic metals Cr, Fe and Co too low in energy beside many of their compounds, so one that has been made can seem unstable, most of all where that element is among its competing phases.", "r²SCAN can give a metal moments that are too large, or that the real one lacks, and can choose the wrong order."], "values": {"log_moment_slope_with_log_volume": 0.34, "hydrostatic_bulk_modulus_GPa": 69.7}, "structure": {"cell": {"a": 15.048, "b": 4.094, "c": 7.075, "beta": 90.72}, "sites": [["Ca", "2e", 0, 0.2502, 0.25], ["Ca", "4g", 0.2701, 0.2403, 0.2571], ["Fe", "4g", 0.4497, 0.2286, 0.593], ["Cu", "4g", 0.1363, 0.2512, 0.9204], ["As", "4g", 0.1333, 0.2496, 0.5868], ["As", "4g", 0.3899, 0.2713, 0.9281]], "relaxed_in": "r²SCAN", "starting_structure": "a calculated one from the Alexandria database"}, "ground_state": {"method": "r²SCAN", "program": "dft", "energy_above_hull_meV_per_atom": 8, "magnetic_order": "antiferromagnetic"}, "notes_on_the_results": {"notes": ["With 2% less and more volume (steps of 0.02 in ln V), and the shape and atoms relaxed, in the same magnetic order, the pressure changes by +1.45 and −1.34 GPa, which is a bulk modulus of 69.7 GPa. Each 1% of volume changes a by 0.46%, b by 0.27% and c by 0.27%, and the angles too.", "The integral of the spin density's size, which is 0.63 μB per atom, changes by −0.71% when squeezed and by +0.67% when stretched, so d ln m/d ln V is 0.34.", "The remaining notes are on the crystal's structure and ground state.", "The crystal's relaxation began in space group P-3m1 with 11 atoms in the primitive cell, and didn't keep that symmetry."]}, "run_times": {"this_property": ["r²SCAN relaxation in a fixed cell, 7 runs (44 atoms, 120 k-points, spin-polarised): from 5.2 min (1 step) to 14 min (5 steps) on 16 vCPUs (Intel Xeon), summing to 65 min."]}}